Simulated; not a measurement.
{"formula": "LaScTe2", "space_group": "R3m", "property": "relaxed structure and formation energy", "method": {"name": "r²SCAN+rVV10", "program": "dft", "known_error": "On compounds with a large volume per atom in our tests, it missed measured formation enthalpies by 0.06 eV per atom and volumes by 1.7% on average. Its competing phases and elements may have used any of our builds. Put on one zero, their energies agreed within 0.13 meV per atom in nine of ten, but about one magnetic run in fifty ended in another state."}, "notes": ["A learned potential took the relaxation's first steps, and DFT finished it. No distortion of lower symmetry was looked for, except any that an order of spins or orbitals brings, so the crystal may be unstable against one.", "The values with spin–orbit coupling rest on a further run, with no atom moved and the spins started along c. All the others leave it out.", "The hull is built from a list of measured and predicted phases of these elements, in the same method. Most of those were relaxed by a learned potential and then loosely by DFT, which in a few left the potential's cell as it was.", "In our tests the cohesive energies of 22 transition metals missed by 0.4 eV per atom on average, and a compound carries its elements' errors in proportion.", "The states at the Fermi level are averaged over about 0.1 eV.", "A label such as Te1 counts that element's sites, in the structure's order.", "The formation energy is relative to double hcp La, hcp Sc (ferromagnetic in r²SCAN+rVV10, unlike the real metal; the moments lower that metal by about 40 meV per Sc atom) and trigonal Te.", "Our list of phases has no other structure of this formula, so none was compared."], "caution": "Some of these results are doubtful; see the notes after them.", "structure": {"cell": {"a": 4.231, "c": 22.678}, "sites": [["La", "3a", 0, 0, 0], ["Sc", "3a", 0, 0, 0.1733], ["Te", "3a", 0, 0, 0.5751], ["Te", "3a", 0, 0, 0.7633]], "relaxed_in": "r²SCAN+rVV10", "before_relaxation": {"source": "a calculated one from the Alexandria database", "space_group": "R3m", "cell": {"a": 4.253, "c": 22.688}, "sites": [["La", "3a", 0, 0, 0], ["Sc", "3a", 0, 0, 0.1732], ["Te", "3a", 0, 0, 0.5754], ["Te", "3a", 0, 0, 0.7628]]}}, "values": {"formation_energy_eV_per_atom": -1.565, "energy_above_hull_meV_per_atom": 38, "cohesive_energy_eV_per_atom": 4.93, "band_gap_eV": 0.0, "states_at_fermi_level_per_eV_per_atom": 0.44, "unenhanced_sommerfeld_coefficient_mJ_per_K2_per_mol_of_atoms": 1.03, "density_g_per_cm3": 6.22, "volume_Å3_per_atom": 29.3, "magnetic_order": "antiferromagnetic", "kind_of_order_is_decided_in_this_method": false, "net_moment_μB_per_formula_unit": 0.0, "formation_energy_with_spin_orbit_eV_per_atom": -1.557, "band_gap_with_spin_orbit_eV": 0.0, "states_at_fermi_level_with_spin_orbit_per_eV_per_atom": 0.44, "dimensions_of_bonding": 3, "is_polar": true, "nearest_neighbours_Å": {"Sc–Te": 2.89, "La–Te": 3.21}, "neighbours": {"La": "6 Te (3 at 3.21 and 3 at 3.28 Å) [LaTe₆ trigonal prism]", "Sc": "6 Te (3 at 2.89 and 3 at 3.00 Å) [ScTe₆ octahedron]", "Te1": "3 Sc at 2.89 Å and 3 La at 3.21 Å", "Te2": "3 Sc at 3.00 Å and 3 La at 3.28 Å"}, "shortest_distances_of_other_pairs_Å": {"La–Sc": 3.93}, "lowest_mixture_of_other_formulas": [{"formula": "LaTe", "space_group": "Fm-3m", "share_of_atoms": 0.5, "formation_energy_eV_per_atom": -1.842, "structure_is_from": "the Materials Project"}, {"formula": "ScTe", "space_group": "P6_3/mmc", "share_of_atoms": 0.5, "formation_energy_eV_per_atom": -1.363, "structure_is_from": "the Materials Project"}], "energy_above_that_mixture_meV_per_atom": 38}, "notes_on_the_results": {"notes": ["Through its 6 Te, La shares a face with 1 Sc, edges with 6 La and 3 Sc, and corners with 9 Sc. Through its 6 Te, Sc shares a face with 1 La, edges with 3 La and 6 Sc, and corners with 9 La.", "The magnetic order is undecided, since the lowest states are too close to rank with confidence. Only some starts reach its moments, and DFT often gives such a metal moments that the real one lacks, so this one's may not be real."]}, "run_times": {"relaxation_and_ground_state": ["The learned potential PET-MAD, first guess at the structure, which DFT may not use (4 atoms): 11 s on 4 vCPUs (Intel Xeon).", "r²SCAN+rVV10 single point, 7 runs: from 9 s (4 atoms, 338 k-points, light settings) to 51 s (8 atoms, 169 k-points, spin-polarised, light settings) on 4 vCPUs (AMD EPYC), summing to 2.5 min.", "r²SCAN+rVV10 single point, 3 runs (8 atoms, spin-polarised): from 20 s (196 k-points, light settings) to 49 s (1,024 k-points) on 16 vCPUs (AMD EPYC), summing to 1.9 min.", "r²SCAN+rVV10 relaxation (4 atoms, 392 k-points, 5 steps): 16 s on 4 vCPUs (AMD EPYC).", "r²SCAN+rVV10 relaxation (4 atoms, 2,048 k-points, 5 steps): 21 s on 16 vCPUs (AMD EPYC).", "r²SCAN+rVV10 single point with band energies (8 atoms, 1,024 k-points, bands at 111 k-points, spin-polarised): 49 s on 16 vCPUs (AMD EPYC).", "r²SCAN+rVV10 single point with density of states (8 atoms, 100 k-points, 800-point k-mesh for the density of states, spin-polarised): 19 s on 16 vCPUs (AMD EPYC).", "r²SCAN+rVV10+SOC single point with density of states (8 atoms, 100 k-points, 800-point k-mesh for the density of states): 36 s on 16 vCPUs (AMD EPYC).", "Together these used 75 vCPU-minutes."]}}